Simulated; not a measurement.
{"formula": "PbSe2", "space_group": "I4/mcm", "property": "surface energy and work function", "of": {"face": "(1 1 2)", "termination": "Se, with Pb2Se2 at 0.77 Å beneath it as cut"}, "method": {"name": "r²SCAN+rVV10 on a slab", "program": "dft", "known_error": "In our r²SCAN tests, work functions were 0.2 eV too low on average and up to 0.7 (37 faces of 16 crystals), and five elements' mean surface energies within 21% of measurement; compounds' are untested."}, "notes": ["The surface stress is rough: in our test on one face of a metal, it went from 0.8 to 1.9 N/m with the mesh and the thickness.", "The cut breaks 14.7 Pb–Se (3.18 Å) bonds per nm², for the two new faces together.", "The slab is bare and stoichiometric. A learned potential (PET-OMat) chose its cut and starting positions, from which r²SCAN+rVV10 relaxed it. A reconstruction may have been missed, and no other thickness was tried.", "The values leave out spin–orbit coupling."], "caution": "Some of these results are doubtful; see the notes after them.", "values": {"surface_energy_J_per_m2": 0.39, "work_function_eV": 4.49, "tensile_surface_stress_averaged_over_directions_N_per_m": 0.0, "outer_atoms_move_out_from_slab_middle_A": {"Se": -0.03}}, "structure": {"cell": {"a": 6.445, "c": 7.728}, "sites": [["Pb", "4a", 0, 0, 0.25], ["Se", "8h", 0.1303, 0.6303, 0]], "relaxed_in": "r²SCAN+rVV10", "starting_structure": "a calculated one from the Materials Project", "slab": {"atoms": 30, "thickness_A": 14.7, "surface_cell": {"a": 5.97, "b": 9.11, "gamma": 90.0}}}, "ground_state": {"method": "r²SCAN+rVV10", "program": "dft", "energy_above_hull_meV_per_atom": 31, "magnetic_order": "none"}, "notes_on_the_results": {"notes": ["The atoms of so soft a crystal can stay where the learned potential left them, with forces under the limit, so the outer atoms' moves are unsure.", "Another cut of this face gives 0.47 J/m².", "The remaining notes are on the crystal's structure and ground state.", "The ground state's bands, in r²SCAN+rVV10, touch or overlap only slightly, and that functional can close a real gap."]}, "run_times": {"this_property": ["The learned potential PET-OMat, first guess at the structure, which DFT may not use (6 atoms): 7 s on 4 vCPUs (Intel Xeon).", "The learned potential PET-OMat, screening and relaxations of candidate slabs, 3 runs (at most 128 atoms): from 60 s (1 face) to 3.0 min (13 faces) on 16 vCPUs, summing to 5.2 min.", "r²SCAN+rVV10 relaxation in a fixed cell, 4 runs (cell with vacuum): from 2.9 min (30 atoms, 28 k-points, 4 steps) to 27 min (30 atoms, 28 k-points, 17 steps) on 16 vCPUs, summing to 50 min.", "r²SCAN+rVV10 single point, 6 runs: from 34 s (12 atoms, 630 k-points) to 4.2 min (36 atoms, 54 k-points, cell with vacuum) on 16 vCPUs (AMD EPYC), summing to 13 min.", "r²SCAN+rVV10 single point (6 atoms, 1,320 k-points): 74 s on 4 vCPUs (AMD EPYC).", "r²SCAN+rVV10 single point with band energies, 3 runs (cell with vacuum): from 4.7 min (48 atoms, 42 k-points, bands at 14 k-points) to 5.7 min (36 atoms, 54 k-points, bands at 14 k-points) on 16 vCPUs, summing to 16 min.", "Together these used 22 vCPU-hours.", "These runs were for 4 cuts of its faces together."]}}